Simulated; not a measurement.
{"film": "borophosphosilicate glass with three B and two P to 14 Si", "guest": "Y", "method": "Plane-wave PAW DFT in our DFT code, at Γ, in fixed periodic cells with one added atom of the guest. Many starts were proposed by a learned potential, and r²SCAN found every structure here, with a cutoff of 330 eV, coarse grids and a held total spin. Energies are single points at those structures, with a free spin and the program's search for lower electronic states, in r²SCAN, r²SCAN+rVV10 and PBEsol at 570 eV, and in HSE06 and DD-PBE0 at 510 eV. (The cutoffs are smooth, and the program's warnings quote their upper ends, 10% higher.) Another method may prefer another site, spin or path than r²SCAN's. DD-PBE0 is PBE0 with 1/ε∞ of exact exchange, here 0.46. A full shell with a wide gap was tested for a magnetic state only in r²SCAN. There is no spin–orbit coupling, and no thermal or zero-point term. A cell's highest filled and lowest empty Kohn–Sham levels are given where they lie at the guest, shifted for its images, which can put them outside the gap.", "cells": "The film is modelled by 5 periodic cells, with no surface, which were chosen from 12 for a low energy and a wide gap. Each was built from chosen groups, with no dangling bond, by Wooten, Winer and Weaire's bond switching on our own rough springs, at a chosen 2.18 g/cm³, so its chemistry is assumed, and a deposited film has more defects. The learned potential PET-MAD-S 1.6 then relaxed each, with or without a brief anneal, and kept whichever of 40 or more local disturbances lowered it, and r²SCAN+rVV10 relaxed it to zero stress. This record uses 2 of them.", "check_against_measurements": "We found no measured energy of solution or charge level to check these against. Ten ions' bonds in silica, two silicate glasses and As₂Se₃ were a mean of 3.7% from those in X-ray absorption, and mostly too long, which missed our mark of 3%. The measured ions have compensating charges nearby, which these lack, and six are in a glass of another composition.", "known_errors": "Cells scatter by a median 0.14 eV, and in 10 trials another seed's first search moved the stablest energy by a mean of 0.15 eV (each about 6% of a typical one), and at worst by 0.65 eV. In cells four times as large, 9 energies at charge +1 moved by a mean of 0.02 eV (about 1%), 16 at +2 by 0.10 eV (2%), and 10 at higher charges by 0.25 eV (5%), and at worst by 0.53 eV. About a tenth of charged sites have a potential that is centred away from the guest, and can be further off. VASP's r²SCAN, at the same structures, differed from 21 energies of solution by a mean of 0.04 eV (1.5%). A search twice as hard found a site over 0.1 eV lower for 16 of 81 charges, and ended that much higher for 3. Real films have rarer and deeper sites, and other defects, than a few small cells do, and their density may differ.", "film_alone": {"atoms_in_a_cell": {"Si": 28, "B": 6, "P": 4, "O": 75}, "density_g_per_cm3": 2.26, "r²SCAN_permittivity_at_Γ_as_a_median_of_three_cells": {"static": 3.95, "optical": 2.19}, "gap_at_Γ_eV": {"r²SCAN": 5.89, "r²SCAN+rVV10": 5.76, "PBEsol": 5.25, "HSE06": 7.01, "DD-PBE0": 9.91}}, "definitions": "An energy of solution is that of moving one atom from its own crystal (hcp Y, relaxed in each semilocal method on a dense mesh), or from the vacuum, to the lowest site found in a cell. Any electrons go to or from the middle of that method's gap. A real contact sets another Fermi level, and each eV higher adds the charge × 1 eV, so a negative energy needn't mean that the metal dissolves. A charge is the whole cell's, and needn't be the guest's oxidation state. Its images are corrected by Kumagai and Oba's scheme. Charges from 0 to +3 were tried. A learned potential relaxed over 100 starts in a cell, in its voids and its bonds, and at each charge r²SCAN relaxed the lowest few and some others. The guest replaces no atom, so a slow reaction with the film could end lower. A charge has values only if r²SCAN leaves no loose electron, hole or spin in the film in at least half of the cells, though the film's own bonds may take up or give a pair of electrons. A level under 0 or over the gap lies in a band. Two of the film's atoms count as bonded up to 0.33 Å over their covalent radii's sum, unless both are Si, Ge, B or P and they share two or more N, O or C neighbours. A bond is listed as broken or made only if their distance also changes by over 0.5 Å, and a metal's contacts with metals, Si or Ge aren't listed.", "stablest_charge_at_mid-gap": {"r²SCAN": "+1", "r²SCAN+rVV10": "+1", "PBEsol": "+1", "HSE06": "+1", "DD-PBE0": "+1"}, "its_mean_energy_of_solution_eV": {"from_its_crystal": {"r²SCAN": -3.47, "r²SCAN+rVV10": -3.7, "PBEsol": -3.24}, "from_the_free_atom": {"r²SCAN": -7.58, "r²SCAN+rVV10": -8.04, "PBEsol": -7.85, "HSE06": -7.42, "DD-PBE0": -7.73}}, "references'_moments_μB": {"the_free_atom": 1.0, "an_atom_of_its_crystal": {"r²SCAN": 0.7, "r²SCAN+rVV10": 0.6, "PBEsol": 0.0}}, "mean_charge_levels_over_the_valence_edge_eV": {"r²SCAN": {"+3/+1": 1.6, "+1/0": 3.85}, "r²SCAN+rVV10": {"+3/+1": 1.58, "+1/0": 3.89}, "PBEsol": {"+3/+1": 1.3, "+1/0": 3.85}, "HSE06": {"+3/+1": 2.51, "+1/0": 4.71}, "DD-PBE0": {"+3/+1": 4.38, "+1/0": 6.49}}, "methods_agree_on": {"the_stablest_charge": true, "the_sign_from_its_crystal": true, "the_sign_from_the_free_atom": true}, "by_charge": {"0": {"mean_from_its_crystal_eV": {"r²SCAN": -2.56, "r²SCAN+rVV10": -2.7, "PBEsol": -2.02}, "mean_from_the_free_atom_eV": {"r²SCAN": -6.67, "r²SCAN+rVV10": -7.03, "PBEsol": -6.63, "HSE06": -6.21, "DD-PBE0": -6.19}, "r²SCAN_lowest_sites": {"cell 1": {"from_its_crystal_eV": -2.68, "film's_bonds_changed": {"broken": {"P–O": 2}}, "neighbours_Å": "O 2.10, O 2.13, O 2.15, O 2.45, O 2.68, O 2.75, O 2.90", "guest's_Bader_charge_e": 2.29, "cell's_moment_μB": 1.0, "guest's_Hirshfeld_moment_μB": 0.03, "highest_filled_level": {"over_the_film's_valence_edge_eV": 3.9, "share_on_the_guest": 0.02}, "lowest_empty_level": {"over_the_film's_valence_edge_eV": 5.72, "share_on_the_guest": 0.05}, "atoms_within_3.6_Å_of_the_guest_xyz": "O 1.91 -0.32 0.80; O -0.59 -2.04 -0.12; O -0.81 0.36 1.97; O -0.35 2.42 -0.01; O -2.62 0.21 0.52; O 0.27 0.79 -2.62; B -2.06 0.69 1.73; O 1.96 -0.65 -2.04; Si 2.88 0.90 0.95; B 1.63 0.48 -2.73; O 2.67 1.87 -0.38; P -1.02 -3.07 1.00; O 0.05 -2.69 2.21"}, "cell 2": {"from_its_crystal_eV": -2.44, "film's_bonds_changed": {"broken": {"P–O": 2}}, "neighbours_Å": "O 2.08, O 2.10, O 2.24, O 2.29, O 2.46", "guest's_Bader_charge_e": 2.31, "cell's_moment_μB": 1.0, "guest's_Hirshfeld_moment_μB": 0.02, "highest_filled_level": {"over_the_film's_valence_edge_eV": 3.28, "share_on_the_guest": 0.01}, "lowest_empty_level": {"over_the_film's_valence_edge_eV": 5.2, "share_on_the_guest": 0.02}, "atoms_within_3.6_Å_of_the_guest_xyz": "O 1.34 1.60 0.03; O -1.11 0.63 -1.67; O 0.58 -0.90 1.97; O 1.93 -1.23 -0.11; O -0.57 -2.32 -0.60; P 1.91 -1.64 1.65; Si -2.18 -0.19 -2.47; Si 2.87 1.94 0.22; Si 2.48 -2.03 -1.39"}}}, "+1": {"mean_from_its_crystal_eV": {"r²SCAN": -3.47, "r²SCAN+rVV10": -3.7, "PBEsol": -3.24}, "mean_from_the_free_atom_eV": {"r²SCAN": -7.58, "r²SCAN+rVV10": -8.04, "PBEsol": -7.85, "HSE06": -7.42, "DD-PBE0": -7.73}, "r²SCAN_lowest_sites": {"cell 1": {"from_its_crystal_eV": -3.62, "charge_correction_in_that_eV": 0.55, "film's_bonds_changed": {"broken": {"Si–O": 2, "P–O": 1}, "made": {"Si–O": 3}}, "neighbours_Å": "O 2.05, O 2.19, O 2.26, O 2.45, O 2.65, O 2.90, O 2.95, O 3.13", "guest's_Bader_charge_e": 2.35, "cell's_moment_μB": 0, "atoms_within_3.6_Å_of_the_guest_xyz": "O -1.79 0.57 0.83; O -0.79 0.82 -1.87; O 0.27 -2.10 0.79; O 1.27 2.02 -0.57; O 2.65 0.10 0.05; O -1.94 -1.83 -1.15; O 0.43 -1.98 -2.14; O 0.41 1.82 2.52; Si 2.82 1.74 -0.15; Si -1.14 -2.05 -2.57; Si -2.79 1.79 1.07; P -1.10 2.07 -2.63"}, "cell 2": {"from_its_crystal_eV": -3.33, "charge_correction_in_that_eV": 0.54, "film's_bonds_changed": {"broken": {"P–O": 1}}, "neighbours_Å": "O 2.05, O 2.08, O 2.19, O 2.66, O 3.08", "guest's_Bader_charge_e": 2.3, "cell's_moment_μB": 0, "highest_filled_level": {"over_the_film's_valence_edge_eV": 0.61, "share_on_the_guest": 0.02}, "atoms_within_3.6_Å_of_the_guest_xyz": "O -0.79 1.82 -0.50; O 1.64 0.33 -1.24; O -0.62 -1.30 -1.65; O -2.33 -0.89 0.92; O -0.84 0.77 2.86; O 0.52 -1.39 2.88; P 0.08 -2.02 -2.77; P -0.55 3.19 -1.27; Si 2.34 -0.13 -2.58; O -1.15 -3.21 0.81"}}}, "+2": {"mean_from_its_crystal_eV": {"r²SCAN": -1.57, "r²SCAN+rVV10": -1.83, "PBEsol": -1.12}, "mean_from_the_free_atom_eV": {"r²SCAN": -5.68, "r²SCAN+rVV10": -6.17, "PBEsol": -5.73, "HSE06": -5.77, "DD-PBE0": -6.46}, "r²SCAN_lowest_sites": {"cell 1": {"from_its_crystal_eV": -2.0, "charge_correction_in_that_eV": 1.74, "film's_bonds_changed": {"broken": {"Si–O": 2, "P–O": 1}, "made": {"Si–O": 2}}, "neighbours_Å": "O 2.03, O 2.18, O 2.18, O 2.59, O 2.74, O 2.89", "guest's_Bader_charge_e": 2.35, "cell's_moment_μB": 1.0, "atoms_within_3.6_Å_of_the_guest_xyz": "O -1.69 0.71 0.87; O -0.44 1.13 -1.81; O 0.41 -1.99 0.79; O -1.76 -1.55 -1.11; O 2.66 0.62 -0.20; O 0.51 -1.79 -2.22; O 0.51 2.06 2.52; Si -1.08 -1.79 -2.60; O 1.67 2.91 -0.89; Si -2.73 1.90 1.10; P 0.25 -3.47 0.64"}, "cell 2": {"from_its_crystal_eV": -1.15, "charge_correction_in_that_eV": 1.79, "film's_bonds_changed": {"broken": {"P–O": 1}}, "neighbours_Å": "O 2.08, O 2.16, O 2.17, O 2.60, O 3.05, O 3.11", "guest's_Bader_charge_e": 2.35, "cell's_moment_μB": 1.0, "guest's_Hirshfeld_moment_μB": 0.02, "highest_filled_level": {"over_the_film's_valence_edge_eV": -1.5, "share_on_the_guest": 0.02}, "lowest_empty_level": {"over_the_film's_valence_edge_eV": 1.23, "share_on_the_guest": 0.04}, "atoms_within_3.6_Å_of_the_guest_xyz": "O 1.55 0.46 -1.30; O -0.64 -1.20 -1.68; O -0.74 1.96 -0.55; O -2.33 -0.79 0.84; O -0.84 0.88 2.80; O 0.50 -1.30 2.78; O -1.17 -3.10 0.71; P 0.05 -1.94 -2.80; P -0.40 3.08 -1.52; Si 2.30 -0.03 -2.63"}}}, "+3": {"mean_from_its_crystal_eV": {"r²SCAN": -0.79, "r²SCAN+rVV10": -1.1, "PBEsol": -0.59}, "mean_from_the_free_atom_eV": {"r²SCAN": -4.9, "r²SCAN+rVV10": -5.44, "PBEsol": -5.2, "HSE06": -5.43, "DD-PBE0": -6.57}, "r²SCAN_lowest_sites": {"cell 1": {"from_its_crystal_eV": -1.2, "charge_correction_in_that_eV": 3.62, "film's_bonds_changed": {"broken": {"Si–O": 1}, "made": {"Si–O": 1}}, "neighbours_Å": "O 2.12, O 2.28, O 2.31, O 2.36, O 2.44, O 2.50, O 3.01, O 3.02", "guest's_Bader_charge_e": 2.37, "cell's_moment_μB": 0, "lowest_empty_level": {"over_the_film's_valence_edge_eV": 3.06, "share_on_the_guest": 0.54}, "atoms_within_3.6_Å_of_the_guest_xyz": "O -1.53 1.36 -0.56; O -0.21 -1.58 1.63; O 1.97 0.74 0.96; O -0.28 -1.97 -1.27; O 1.08 0.40 -2.14; O 1.93 -1.58 -0.18; O -2.52 -1.65 0.02; O 0.80 2.90 0.22; Si 2.90 -0.66 0.81; Si 1.30 -2.41 -1.45; Si -1.95 -2.02 -1.47; Si 2.16 2.43 0.97; O -2.19 -0.80 -2.49; P -1.91 2.52 -1.44"}, "cell 2": {"from_its_crystal_eV": -0.37, "charge_correction_in_that_eV": 3.84, "film's_bonds_changed": "none", "neighbours_Å": "O 2.17, O 2.18, O 2.23, O 2.47, O 2.78, O 2.81", "guest's_Bader_charge_e": 2.4, "cell's_moment_μB": 0, "lowest_empty_level": {"over_the_film's_valence_edge_eV": 2.09, "share_on_the_guest": 0.69}, "atoms_within_3.6_Å_of_the_guest_xyz": "O -0.25 -0.71 -2.03; O -0.02 2.00 -0.89; O -2.17 -0.34 0.38; O 0.50 -0.89 2.25; O -0.64 1.31 2.36; O -1.07 -2.59 0.13; Si -2.58 -1.95 0.04; Si -0.57 -0.08 3.23; P 0.52 2.58 -2.18; O 1.44 1.49 -2.76; Si -3.41 0.83 0.58; P 0.18 -1.46 -3.27"}}}}, "notes_on_the_results": {"doubts": ["At charge +2 in cell 1, in r²SCAN, r²SCAN+rVV10, PBEsol, HSE06 and DD-PBE0, much of the spin lies in the film, away from the guest."]}, "run_times": ["the guest's starting places, by geometry alone, 2 runs: 11 s each on 4 vCPUs (AMD EPYC 9755).", "relaxations with a learned potential, and not DFT, 16 runs (114 atoms): 4 to 34 s each on one shared H100.", "relaxations at each charge, in r²SCAN at the searches' cutoff, in our DFT code, 2 runs (114 atoms): 174 to 181 s each on one H100.", "single points in r²SCAN, then r²SCAN+rVV10, then PBEsol, with the search for lower states, in our DFT code, 10 runs (113 to 114 atoms): 68 to 534 s each on 8 vCPUs (AMD EPYC, AMD EPYC 9755, Intel Xeon).", "single points in HSE06, then DD-PBE0, with the search for lower states, in our DFT code, 2 runs (113 atoms): 15 to 17 s each on one H200.", "relaxations at each charge, in r²SCAN at the searches' cutoff, in our DFT code, 2 runs (114 atoms): 1,023 to 1,145 s each on 4 vCPUs (AMD EPYC 9755).", "single points in HSE06, then DD-PBE0, with the search for lower states, in our DFT code, 8 runs (114 atoms): 16 to 63 s each on one H100.", "relaxations of the film with the guest taken out, in r²SCAN at the searches' cutoff, in our DFT code, 2 runs (113 atoms): 667 to 808 s each on 4 vCPUs (AMD EPYC 9755).", "single points in r²SCAN, with the search for lower states, in our DFT code, 2 runs (113 atoms): 150 to 262 s each on 8 vCPUs (AMD EPYC 9755).", "the free atom in r²SCAN, in our DFT code (1 atoms): 145 s on 8 vCPUs (AMD EPYC).", "the free atom in r²SCAN+rVV10, in our DFT code (1 atoms): 207 s on 8 vCPUs (AMD EPYC).", "the free atom in PBEsol, in our DFT code (1 atoms): 84 s on 8 vCPUs (AMD EPYC).", "the free atom in HSE06, in our DFT code (1 atoms): 171 s on 8 vCPUs (AMD EPYC).", "the free atom in DD-PBE0, in our DFT code (1 atoms): 473 s on 8 vCPUs (AMD EPYC).", "the guest's own crystal, relaxed in r²SCAN, in our DFT code (2 atoms): 64 s on 8 vCPUs (AMD EPYC).", "the guest's own crystal, relaxed in r²SCAN+rVV10, in our DFT code (2 atoms): 63 s on 8 vCPUs (AMD EPYC).", "the guest's own crystal, relaxed in PBEsol, in our DFT code (2 atoms): 26 s on 8 vCPUs (AMD EPYC)."]}